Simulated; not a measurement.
{"formula": "FeMoO4F", "space_group": "P4/nmm", "property": "altermagnetism and spin splitting", "method": {"name": "r²SCAN+U (U = 2.5 eV on Fe and 2.7 eV on Mo)", "program": "dft", "known_error": "Its classing of a given order agreed with a second analysis for all 137 antiferromagnets in our tests, so it is as sure as the calculated order and structure."}, "notes": ["These values belong to the calculated collinear order, which may well not be the real one, and another order would have others.", "The remaining notes are on the crystal's structure and ground state.", "In our tests on oxides, the gap in r²SCAN with a U missed measured ones by 0.5 eV on average, and was about as often too wide as too narrow.", "r²SCAN+U can choose the wrong magnetic order, or give one to a crystal that really has none."], "values": {"is_altermagnet": false, "largest_spin_moment_within_a_sphere_μB": 4.04}, "structure": {"origin_choice": 2, "cell": {"a": 6.872, "c": 4.021}, "sites": [["Fe", "2c", 0.25, 0.25, 0.26], ["Mo", "2a", 0.75, 0.25, 0], ["O", "8i", 0.25, 0.5373, 0.2455], ["F", "2c", 0.25, 0.25, 0.7497]], "relaxed_in": "r²SCAN+U (U = 2.5 eV on Fe and 2.7 eV on Mo)", "starting_structure": "a calculated one from the Open Quantum Materials Database"}, "ground_state": {"method": "r²SCAN+U", "program": "dft", "energy_above_hull_meV_per_atom": 10, "magnetic_order": "antiferromagnetic"}, "notes_on_the_results": {"notes": ["In the calculated order, spins are opposed in all of the Fe–Fe pairs at 4.02 Å and in half at 5.23 Å. The real crystal's pattern can be another.", "It isn't an altermagnet, since a translation takes one spin's atoms to the other's, which makes the two spins' bands the same at every k-point. None of the orders that were searched is one."]}}